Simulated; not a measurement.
{"layers_of": "C6H6", "formula": "C6H6", "series": "Only the coverage changes.", "abbreviations": {"C6H6": "benzene, C6H6"}, "face": "Mo(111)", "about": "Part of a network of reactions for the thermal atomic layer deposition of Mo on itself. The slab was cut from the crystal at rev-vdW-DF2's lattice (a = 3.149 Å), and is 9.7 Å thick, with its lowest 50% of atoms held. In rev-vdW-DF2 its surface energy is 8% above that of the lowest face that was tried, (110). In rev-vdW-DF2's tests of this slab with Cl, CO and an adatom, a finer k-mesh than the energies' moved an energy of adsorption by up to 0.03 eV (1.5%), a wider cell (where the site was the same) by 0.010 eV (0.6%), and more held layers by 0.06 eV (3.7%), where the percentages are of those energies' mean size.", "method": "Plane-wave PAW DFT in our DFT code. rev-vdW-DF2 made the structures and vibrations, from starts that learned potentials proposed, and r²SCAN+rVV10, optB88-vdW and RPBE are single points on those structures. optB88-vdW is close kin to rev-vdW-DF2, so their agreement shows little. RPBE has no dispersion, so it binds large fragments too weakly, to the slab and to each other. A star marks what is adsorbed. Energies are electronic, with no zero-point energy unless they say so. PET-MAD ran with D3 dispersion. The slab is Mo108, with its lowest 54 atoms held, in a cell of 1.55 nm² by 27.5 Å, with a dipole correction. Its k-mesh is 2×2 shifted for structures and 2×2 shifted for energies, which are extrapolated from a Gaussian smearing of 0.2 eV. Each energy had a search for lower electronic states. rev-vdW-DF2's also tested for a magnet, and the other methods have spin only where it found one. Each layer is the lowest that was found with every copy whole and touching the slab, and with no atom of the slab over about 1.8 Å from its site. It has to repeat with the cell, so an order that doesn't fit is missed. Copies may not come within bonding distance, of about 1.25 single bonds, except by metal, Si or B atoms, or as bare P. Nothing here tests a layer against breaking up, or against a compound of the film. The cell holds only a few copies, and some counts can't pack evenly in it. So where the binding jumps, and by how much, depends on the cell as well as on the ligand. ", "known_errors": ["Against 9 binding energies of H, O and small molecules on Ru, Rh and Ir, derived from measurements, the mean absolute error was 0.33 eV (29% of the mean size) in rev-vdW-DF2, 0.49 (43%) in r²SCAN+rVV10, 0.33 (29%) in optB88-vdW and 0.29 (25%) in RPBE. In rev-vdW-DF2, all of them were too strong. RPBE's error is mostly that of NH₃ and two alkanes, which it binds too weakly or not at all. In rev-vdW-DF2, 7 differences between them of over 0.2 eV (0.61 on average) were 25% off, and 100% had the right sign. So rev-vdW-DF2 missed our pass mark (0.2 eV and 25%, with differences under 50% off and 85% right in sign). Trends between faces are barely tested. No measured case had a halogen, a precursor or a large ligand, or was on Mo or a compound.", "Against the 7 densest layers seen in vacuum on Ru and Rh, the mean absolute error was 0.10 of a layer (17% of the mean size) in rev-vdW-DF2, 0.14 (23%) in r²SCAN+rVV10, 0.10 (17%) in optB88-vdW and 0.08 (14%) in RPBE. Ours end where one more molecule binds by under 30 kT, partly at assumed temperatures, and Cl's and Br's were 56% and 31% too dense in rev-vdW-DF2, though slow sticking may limit the measured ones. Against 2 measured falls of binding with coverage on Ru, the mean absolute error was 0.18 eV (41% of the mean size) in rev-vdW-DF2, 0.15 (34%) in r²SCAN+rVV10, 0.18 (40%) in optB88-vdW and 0.07 (16%) in RPBE. So rev-vdW-DF2 met our pass mark (20% in the layers, and 0.2 eV and 50% in the falls). No measured case was of a large ligand, or on Mo or a compound.", "For 42 random fragments and faces, a search twice as long from another seed differed by 0.010 eV a copy on average over 216 counts (4% of their mean change with coverage), and 0.24 at worst, where no atom of the slab had moved by over 0.8 Å. Where one had, it was 0.037 eV a copy on average over 69 counts (11% of their mean change with coverage), and 0.23 at worst.", "In 54 random cases with no spin in the narrower cells, VASP's r²SCAN+rVV10 gave the changes in a copy's mean energy with coverage within 0.011 eV of this program's on average (2.4% of their mean size), and 0.05 eV at worst."], "search": "At each count the learned potential PET-MAD began 80 to 96 relaxations, of ordered and random arrangements and of changes to the lowest. Another learned potential also ranked the lowest, with short anneals. DFT relaxed up to 5 of each count, and a lower one may exist.", "reaction": "C6H6(g) → C6H6*", "how_to_read": "A further copy's energy is the mean for those added since the row before. Structures have z from the clean slab's highest atom, and leave out H. Distances between copies leave out H.", "clean_face_in_rev-vdW-DF2": {"sides_Å": [[13.36, 0.0], [-6.68, 11.57]], "repeats_of_its_smallest_cell": 9, "work_function_eV": 4.27, "highest_atoms_Å": "Mo 0.00 2.57 -1.44; Mo -2.23 6.43 -1.44; Mo -4.45 10.28 -1.44; Mo 4.45 2.57 -1.44; Mo 2.23 6.43 -1.44; Mo 0.00 10.28 -1.44; Mo 8.91 2.57 -1.44; Mo 6.68 6.43 -1.44; Mo 4.45 10.28 -1.44; Mo 2.23 1.29 -0.72; Mo 0.00 5.14 -0.72; Mo -2.23 9.00 -0.72; Mo 6.68 1.28 -0.72; Mo 4.45 5.14 -0.72; Mo 2.23 9.00 -0.72; Mo 11.13 1.28 -0.72; Mo 8.91 5.14 -0.72; Mo 6.68 9.00 -0.72; Mo 0.00 0.00 0.00; Mo -2.22 3.85 0.00; Mo -4.45 7.71 0.00; Mo 4.46 0.00 0.00; Mo 2.23 3.85 0.00; Mo 0.00 7.71 0.00; Mo 8.91 0.00 0.00; Mo 6.68 3.85 0.00; Mo 4.46 7.71 0.00"}, "layers": [{"copies": 1, "per_nm²": 0.6, "each_further_copy_eV": {"rev-vdW-DF2": -1.93, "r²SCAN+rVV10": -2.24, "optB88-vdW": -1.77, "RPBE": -0.41, "range": "1.83 eV, 115% of their mean size (0.47 eV without RPBE)", "signs": "agree"}, "in_rev-vdW-DF2": {"copies_by_their_bonds": {"C to 1 Mo (×6)": 1}, "bonds_to_the_slab_Å": {"C–Mo": "2.33 to 2.34"}, "mean_bader_charge_e": -1.1, "work_function_eV": 3.92, "largest_move_of_a_slab_atom_Å": 0.13, "structure_Å": "C -1.45 2.57 1.80; C -0.73 3.83 1.80; C 0.74 3.83 1.80; C 1.46 2.57 1.81; C 0.73 1.31 1.81; C -0.72 1.31 1.81"}}, {"copies": 2, "per_nm²": 1.3, "each_further_copy_eV": {"rev-vdW-DF2": -2.02, "r²SCAN+rVV10": -2.36, "optB88-vdW": -1.86, "RPBE": -0.47, "range": "1.89 eV, 113% of their mean size (0.50 eV without RPBE)", "signs": "agree"}, "mean_of_all_copies_eV": {"rev-vdW-DF2": -1.97, "r²SCAN+rVV10": -2.3, "optB88-vdW": -1.81, "RPBE": -0.44}, "in_rev-vdW-DF2": {"copies_by_their_bonds": {"C to 1 Mo (×6)": 2}, "bonds_to_the_slab_Å": {"C–Mo": "2.31 to 2.32"}, "to_the_nearest_other_copy_Å": "5.18", "mean_bader_charge_e": -1.18, "work_function_eV": 3.67, "largest_move_of_a_slab_atom_Å": 0.15, "structure_Å": "C -1.46 2.57 1.77; C -0.73 3.83 1.77; C 0.73 3.83 1.77; C 1.46 2.57 1.78; C 0.72 1.30 1.78; C -0.73 1.30 1.77; C -0.73 11.54 1.80; C 0.74 11.54 1.81; C 1.46 10.28 1.81; C 0.72 9.02 1.81; C -0.73 9.02 1.81; C -1.46 10.29 1.80"}}, {"copies": 3, "per_nm²": 1.9, "each_further_copy_eV": {"rev-vdW-DF2": -2.11, "r²SCAN+rVV10": -2.48, "optB88-vdW": -1.94, "RPBE": -0.53, "range": "1.95 eV, 110% of their mean size (0.54 eV without RPBE)", "signs": "agree"}, "mean_of_all_copies_eV": {"rev-vdW-DF2": -2.02, "r²SCAN+rVV10": -2.36, "optB88-vdW": -1.86, "RPBE": -0.47}, "in_rev-vdW-DF2": {"copies_by_their_bonds": {"C to 1 Mo (×6)": 3}, "bonds_to_the_slab_Å": {"C–Mo": "2.31"}, "to_the_nearest_other_copy_Å": "5.18", "mean_bader_charge_e": -1.24, "work_function_eV": 3.47, "largest_move_of_a_slab_atom_Å": 0.15, "structure_Å": "C 7.41 7.69 1.78; C 8.14 6.43 1.78; C 7.40 5.16 1.78; C 5.95 5.16 1.77; C 5.22 6.43 1.77; C 5.94 7.69 1.77; C 0.73 3.83 1.78; C 1.46 2.57 1.78; C 0.72 1.30 1.78; C -0.73 1.30 1.77; C -1.46 2.57 1.77; C -0.74 3.83 1.77; C -1.46 10.28 1.77; C -0.74 11.54 1.77; C 0.73 11.54 1.78; C 1.46 10.29 1.78; C 0.72 9.02 1.78; C -0.73 9.01 1.77"}}, {"copies": 4, "per_nm²": 2.6, "each_further_copy_eV": {"rev-vdW-DF2": -0.51, "r²SCAN+rVV10": -0.46, "optB88-vdW": -0.57, "RPBE": 1.36, "range": "1.93 eV, 266% of their mean size (0.11 eV without RPBE)", "signs": "differ, but only by RPBE's"}, "mean_of_all_copies_eV": {"rev-vdW-DF2": -1.64, "r²SCAN+rVV10": -1.89, "optB88-vdW": -1.53, "RPBE": -0.01}, "in_rev-vdW-DF2": {"copies_by_their_bonds": {"C to 1 Mo (×4); C to 2 Mo (×2); H to 1 Mo": 2, "C to 1 Mo (×6)": 2}, "bonds_to_the_slab_Å": {"C–Mo": "2.27 to 2.60", "H–Mo": "2.09"}, "to_the_nearest_other_copy_Å": "3.67 to 3.78", "mean_bader_charge_e": -0.95, "work_function_eV": 3.49, "largest_move_of_a_slab_atom_Å": 0.3, "structure_Å": "C 1.74 5.41 1.96; C 1.54 6.84 2.08; C 0.23 7.32 2.37; C -0.90 6.56 1.99; C -0.73 5.17 1.53; C 0.61 4.57 1.72; C 9.44 1.36 2.00; C 10.74 1.90 1.53; C 11.92 1.04 1.72; C 11.77 -0.36 1.96; C 10.42 -0.90 2.07; C 9.35 0.00 2.37; C 4.43 1.44 2.17; C 5.65 0.72 2.19; C 5.63 -0.70 2.19; C 4.39 -1.40 2.19; C 3.17 -0.67 2.17; C 3.19 0.75 2.16; C 5.28 6.40 1.79; C 6.00 7.66 1.79; C 7.47 7.66 1.79; C 8.20 6.40 1.77; C 7.46 5.13 1.77; C 6.01 5.13 1.79"}}, {"copies": 5, "per_nm²": 3.2, "each_further_copy_eV": {"rev-vdW-DF2": 1.2, "r²SCAN+rVV10": 0.89, "optB88-vdW": 1.34, "RPBE": 2.86, "range": "1.97 eV, 125% of their mean size (0.45 eV without RPBE)", "signs": "agree"}, "mean_of_all_copies_eV": {"r²SCAN+rVV10": -1.33, "optB88-vdW": -0.96, "RPBE": 0.56}, "in_rev-vdW-DF2": {"copies_by_their_bonds": {"C to 1 Mo (×2); C to 2 Mo (×2)": 2, "C to 1 Mo; C to 2 Mo; H to 1 Mo (×2)": 1, "C to 1 Mo (×2); C to 2 Mo (×2); C to 3 Mo; C to 4 Mo; H to 1 Mo (×2)": 1, "C to 1 Mo (×3); C to 2 Mo (×2)": 1}, "bonds_to_the_slab_Å": {"C–Mo": "2.20 to 2.69", "H–Mo": "1.93 to 2.16"}, "to_the_nearest_other_copy_Å": "2.99 to 3.36", "mean_bader_charge_e": -0.99, "work_function_eV": 3.36, "largest_move_of_a_slab_atom_Å": 0.29, "structure_Å": "C 12.73 1.79 3.49; C 12.30 1.26 2.29; C 11.23 1.84 1.54; C 10.53 2.93 2.18; C 10.96 3.44 3.43; C 12.08 2.91 4.05; C 5.86 3.86 2.31; C 7.26 3.86 2.38; C 8.00 4.86 1.68; C 7.41 6.04 1.03; C 5.88 6.10 1.04; C 5.20 4.92 1.61; C 2.02 10.80 2.26; C 1.74 9.54 1.54; C 2.77 8.46 1.60; C 4.01 8.67 2.32; C 4.22 9.94 2.97; C 3.26 10.92 2.97; C -3.37 8.90 1.74; C -2.48 10.08 1.76; C -3.09 11.38 2.02; C -4.52 11.55 2.00; C -5.41 10.43 1.93; C -4.81 9.08 1.92; C -0.16 6.77 2.29; C 1.00 6.61 3.15; C 1.80 5.50 3.11; C 1.55 4.39 2.22; C 0.26 4.40 1.48; C -0.58 5.61 1.51"}}], "denser_layers": "With 6 copies PET-MAD's relaxations left no such layer: a copy rose out of contact with the slab (11 starts); two copies came within bonding distance (11 starts); a copy broke up (10 starts). DFT didn't try that count. Beyond 4 in the cell further copies are unbound against C6H6(g) in every method, so those rows are forced packings. A real layer may saturate well before that.", "whether_the_methods_agree_on_further_copies": {"margin_eV": 0.05, "on_each_member's_sign": {"agree": 4, "disagree": 1}, "on_each_pair's_order": {"agree": 10, "disagree": 0}}, "run_times": ["a search for a fragment's layers with the learned potential PET-MAD (192 atoms): 2,906 s on 16 vCPUs (AMD EPYC).", "anneals by molecular dynamics, and relaxations with a learned potential, and not DFT, 5 runs (120 to 168 atoms): 95 to 178 s each on one shared H100.", "relaxations with a learned potential, and not DFT, 5 runs (120 to 168 atoms): 2 to 3 s each on one shared H100.", "rev-vdW-DF2 relaxation of a slab in our DFT code, 22 runs (108 to 168 atoms): 110 to 1,320 s each on 16 vCPUs (AMD EPYC, Intel Xeon).", "rev-vdW-DF2 single point on a slab in our DFT code, with a search for lower electronic states, 7 runs (108 to 168 atoms): 54 to 1,058 s each on 16 vCPUs (AMD EPYC, Intel Xeon).", "r²SCAN+rVV10 single point on a slab in our DFT code, with a search for lower electronic states, 6 runs (108 to 168 atoms): 284 to 576 s each on 16 vCPUs (AMD EPYC, Intel Xeon).", "optB88-vdW single point on a slab in our DFT code, with a search for lower electronic states, 6 runs (108 to 168 atoms): 64 to 268 s each on 16 vCPUs (AMD EPYC, Intel Xeon).", "RPBE single point on a slab in our DFT code, with a search for lower electronic states, 6 runs (108 to 168 atoms): 70 to 167 s each on 16 vCPUs (AMD EPYC, Intel Xeon)."]}